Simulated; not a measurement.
{"formula": "LaOTeS2", "space_group": "P4/nmm", "property": "orbital make-up of the electronic states", "method": {"name": "r²SCAN, with Löwdin's projections of the states", "program": "our DFT code", "known_error": "In our tests on 61 crystals, our DFT code and VASP agreed within 0.05 eV on a centre and 1 point on a share nine times in ten, but another choice of orbitals often changes a share by 10 to 60% of itself, and typically moves a centre by 0.1 eV, or by 0.3 for an early metal's d and 0.7 for a metal's p."}, "notes": ["Our DFT code projects the states on free atoms' orbitals, made orthogonal by Löwdin's method, and our own script averages over energy, so counts and shares are approximate.", "A shell's centre is the mean energy of the middle 80% of its filled states, over all its element's atoms, and its marks are the means around their 10% and 90% points. Its count includes its share of the bonds, so a formally empty shell has one too.", "What a shell has below the lowest energy that is counted, as in the 2s bands of N, O and F, is left out, so its count can be short.", "Energies are from the Fermi level, and states are counted down to −12 eV, or −17 for Te 5s. A shell may have gaps between its marks, so its centre is a mean and needn't be a level. Weight in a distant band can pull a mark far out, and the centre too.", "Densities of states are of both spins, and are converged to about 5%, except beside narrow peaks and in dips. Those at the Fermi level are averaged over about 0.1 eV, so beside a steep edge they take in its tail.", "The rest of the states lies in shells that aren't named, such as most elements' outer s, or in no orbital, as between the atoms. Most metals' empty p shells aren't projected on, so their neighbours' counts and shares take in part of that weight.", "The d shell of La is wide enough to take in part of the neighbours' states, so its weight in the filled states and at the Fermi level can be too high.", "The f shell of La is empty in the free atom, so its count is mixed in from other states, and its weight in the filled states and at the Fermi level depends much on the projection.", "These states are calculated without spin–orbit coupling, which would split Te 5p."], "values": {"filled_shells": {"La 5d": {"electrons_per_atom": 1.2, "centre_eV": -3.57, "lower_mark_eV": -5.0, "upper_mark_eV": -2.4}, "La 4f": {"electrons_per_atom": 0.2, "centre_eV": -2.68, "lower_mark_eV": -3.9, "upper_mark_eV": -1.7}, "O 2p": {"electrons_per_atom": 4.7, "centre_eV": -3.09, "lower_mark_eV": -4.0, "upper_mark_eV": -2.0}, "Te 5s": {"electrons_per_atom": 1.9, "centre_eV": -11.83, "lower_mark_eV": -14.8, "upper_mark_eV": -5.8}, "Te 5p": {"electrons_per_atom": 3.1, "centre_eV": -3.98, "lower_mark_eV": -5.9, "upper_mark_eV": -0.6}, "S 3p": {"electrons_per_atom": 4.5, "centre_eV": -3.09, "lower_mark_eV": -5.4, "upper_mark_eV": -1.6}}, "states_at_the_fermi_level_per_eV_per_atom": 0.15, "mean_states_per_eV_per_atom_in_ranges_from_the_fermi_level": {"−1.5 to 0 eV": 0.2, "−0.3 to 0 eV": 0.17, "0 to 0.3 eV": 0.16, "0 to 1.5 eV": 0.15}, "shares_at_the_fermi_level_percent": {"Te 5p": 52, "S 3p": 36, "Te 5s": 2, "La 5d": 1, "O 2p": 1, "La 4f": 1, "the rest": 7}, "states_at_the_fermi_level_per_eV_per_atom_of_its_element": {"La 5d": 0.011, "La 4f": 0.004, "O 2p": 0.006, "Te 5s": 0.017, "Te 5p": 0.4, "S 3p": 0.14}}, "structure": {"origin_choice": 2, "cell": {"a": 4.046, "c": 13.378}, "sites": [["La", "2c", 0.25, 0.25, 0.0941], ["O", "2a", 0.75, 0.25, 0], ["Te", "2c", 0.25, 0.25, 0.6247], ["S", "2c", 0.25, 0.25, 0.3841], ["S", "2c", 0.25, 0.25, 0.8029]], "relaxed_in": "r²SCAN", "starting_structure": "a calculated one from the Alexandria database"}, "ground_state": {"method": "r²SCAN", "program": "our DFT code", "energy_above_hull_meV_per_atom": 30, "magnetic_order": "none"}, "notes_on_the_results": {"notes": ["Within 1.5 eV of the Fermi level the density of states, per eV and atom and averaged over about 0.1 eV, is highest (0.57) at the lower end of that range. Unaveraged, it is under 0.002, as in a gap or a very light band, from about −1.20 to −1.00 eV."]}, "run_times": {"this_property": ["Our DFT code, r²SCAN single point with density of states (10 atoms, 243 k-points, 1,280-point k-mesh for the density of states): 13 s on 16 vCPUs (AMD EPYC)."]}}